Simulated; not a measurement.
{"formula": "CsCdAuS2", "space_group": "Cmme", "property": "relaxed structure and ground state", "method": {"name": "PBE", "program": "VASP 6.6.1", "in_general": "The crystal is relaxed with density functional theory in VASP, a plane-wave PAW code, using PBE, a GGA functional, with spin. DFT starts from a learned potential's guess (PET-MAD or PET-OMat) where that lies near the starting structure, and from the starting structure too where the guess goes far. A few collinear magnetic orders are tried wherever a moment survives, and the relaxation keeps the starting symmetry unless such an order lowers it. All this is at 0 K, for perfectly ordered crystals, without zero-point energy, spin–orbit coupling, a Hubbard U or long-range dispersion forces. VASP gives the energies, forces and stresses, and our own optimiser moves the atoms and the cell, with the stress corrected for the finite cutoff."}, "structure": {"cell": {"a": 6.847, "b": 14.193, "c": 6.217}, "sites": [["Cs", "4g", 0, 0.25, 0.2665], ["Cd", "4a", 0.25, 0, 0], ["Au", "4d", 0, 0, 0.5], ["S", "8m", 0, 0.1044, 0.7899]], "relaxed_in": "PBE", "starting_structure": "a measured one from the Crystallography Open Database", "before_relaxation": {"space_group": "Cmme", "cell": {"a": 6.583, "b": 14.055, "c": 6.037}, "sites": [["Cs", "4g", 0, 0.25, 0.2719], ["Cd", "4a", 0.25, 0, 0], ["Au", "4d", 0, 0, 0.5], ["S", "8m", 0, 0.1087, 0.7881]]}}, "values": {"volume_Å3_per_atom": 30.21, "density_g_per_cm3": 5.57, "formation_energy_eV_per_atom": -0.745, "band_gap_eV": 2.06, "least_direct_gap_eV": 2.46, "magnetic_order": "none"}, "measured": ["Measured at an unlisted temperature: a = 6.583 Å, b = 14.055 Å and c = 6.037 Å (Chemistry - A European Journal, 1998; COD 1510375). The relaxed volume is 8.2% larger. In the measured cell, the relaxed fractional coordinates put every atom within 0.07 Å of its measured place."], "notes_on_the_results": {"notes": ["Relaxed CsCdAuS₂: space group Cmme, 10 atoms in the primitive cell, 30.21 Å³ per atom, 5.57 g/cm³", "Neighbours: Cs has 8 S (2 at 3.61, 2 at 3.85 and 4 at 4.01 Å) and 2 Au at 3.83 Å [CsS₈ cube]. Cd has 4 S at 2.61 Å [CdS₄ tetrahedron, angles 98 to 120°]. Au has 2 S at 2.33 Å (180° apart). S has 1 Au at 2.33 Å, 2 Cd at 2.61 Å and 4 Cs (1 at 3.61, 1 at 3.85 and 2 at 4.01 Å). The shortest Cd–Cd distance is 3.42 Å, Au–Au 3.42 Å and Cd–Au 3.55 Å.", "Formation energy: −0.745 eV per atom, from bcc Cs (space group Im-3m), hcp Cd (space group P6_3/mmc), fcc Au (space group Fm-3m) and orthorhombic S₈ (space group Fddd).", "Magnetism: no moments survive from a start with parallel spins.", "Band gap (PBE): 2.06 eV, indirect, from the zone-boundary point k = (0, 1, 0.5) to Γ. The least direct gap is 2.46 eV, at Γ. Here k is in the reciprocal axes of the conventional cell."]}, "run_times": {"this_calculation": ["VASP, PBE single point, 2 runs (10 atoms): 40 s (16 k-points, spin-polarised, light settings) and 66 s (96 k-points) on 16 vCPUs (Intel Xeon).", "The learned potential PET-OMat, finite-difference Hessian to precondition DFT's relaxation (10 atoms): 7 s on 4 vCPUs (Intel Xeon).", "VASP, PBE relaxation (10 atoms, 16 k-points, 4 steps): 2.0 min on 16 vCPUs (AMD EPYC).", "VASP, PBE single point with band energies (10 atoms, 36 k-points, bands at 91 k-points): 3.3 min on 16 vCPUs (AMD EPYC).", "Together these used 1.9 vCPU-hours."]}}